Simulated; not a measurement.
{"material": "amorphous SiO₂/largely crystalline HfO₂ with an oxide layer of 75% Pr and 25% Ba", "family": "dipole layers between amorphous silica and largely crystalline hafnia", "design": {"dopant": "Ba", "codopant": "Pr", "share": 75}, "added_cations_1e14_per_cm2": {"Ba": 1.81, "Pr": 5.44}, "method": "Learned potentials made this structure. NEP89 quenched the two films, and PET-MAD relaxed them, and then, with every mass set to 25 u, melted the middle of the stack at 5000 K, held it at 3200 K for 4.5 ps, cooled it to 1400 K in 9 ps and then to 100 K, and relaxed it. r²SCAN in our DFT code at 500 eV (PAW, Γ point, dipole correction) then relaxed it for up to 12 steps, towards 0.12 eV/Å. Atoms tagged 0 stayed where the potentials put them, and those tagged 2 moved as one body. The undoped stacks' and crystalline oxides' values were calculated beforehand in our DFT code, with the same PAW files. A threshold shift is the vacuum step of a blank, which is the same stack with a layer of HfO₂, less this stack's. The learned potential is poor for open 4f shells, so it melted La in place of Pr, and only the DFT relaxation tells the two apart. There Pr is trivalent, with its 4f electrons held in the core, so their levels are left out of the gap.", "check_against_measurements": "This method missed its check: for six elements, differences between mean shifts were 0.32 V off, where 0.25 was allowed and predicting no change gives 0.44. That supports a large change's direction, and not its size. The other quantities are unchecked. No measured shift was compared for Ba. No measured shift was compared for Pr.", "limits": "There is no silicon channel, gate metal or fixed charge, and the layer was put at the interface by hand. The potentials have no explicit long-range electrostatics. PET-MAD's energies favour large dipoles more than r²SCAN's do, so it probably exaggerates differences between layers. The slab's free faces can set its gap. The melt's height is fixed by an assumed volume for each oxide, which the added thickness mostly repeats.", "note": "This is one small glass. Its step scatters from glass to glass by 0.6 to 1.2 V, depending on the layer, so only the mean of many is a prediction. A state's shares are as our DFT code divides it among the atoms, and another division would give other shares.", "caution": "Some of these results are doubtful; see the notes after them.", "zero_of_the_shifts": "The blank only adds HfO₂ to HfO₂, which should shift nothing, yet its vacuum step lies 0.26 ± 0.05 V from that of the stack with no layer, for an unknown cause. So the zero of these shifts is unsure by about that much, and those from the blank were mostly more negative than the measured ones.", "threshold_shift_of_all_cells_V": {"mean": -0.905, "standard_error": 0.081, "cells": 128, "mean_from_the_stack_with_no_layer": -0.641}, "r2SCAN": {"vacuum_step_hafnia_less_silica_eV": -0.802, "slab_gap_eV": 4.083, "highest_filled_state_shares": {"O": 0.95, "Si": 0.03, "Hf": 0.01, "Pr": 0.0, "Ba": 0.01}, "lowest_empty_state_shares": {"O": 0.4, "Si": 0.0, "Hf": 0.59, "Pr": 0.0, "Ba": 0.0}, "threshold_shift_V": -0.82, "largest_force_left_eV_per_angstrom": 0.094, "dopants": {"Ba": {"effective_coordination_number": 5.85, "oxygen_bond_angstrom": 2.727, "share_of_its_oxygens_on_Si": 0.42, "share_of_its_oxygens_on_Hf": 0.67}, "Pr": {"effective_coordination_number": 5.17, "oxygen_bond_angstrom": 2.368, "share_of_its_oxygens_on_Si": 0.36, "share_of_its_oxygens_on_Hf": 0.64}}, "Si_O_Si_bridges": 43, "oxygens_on_one_Si": 10, "O_O_bonds": 0}, "structure_from_the_learned_potentials": {"cell_angstrom": [10.5, 10.5, 29.0], "elements": "O Si O Si O O O Si Si Si Si O O O O O O O Si O O O O O O O O Si Si O O O Si Si Si Si O O O O O Si O Si Si O O Si O O O Si Si Si O O Si O O O O O O O O O O Si Si O O Si O O O O Hf O Hf O Hf O O O O O O O Hf O O O O Hf O Hf Hf Hf Hf Hf O O O O O O O O Hf Hf O O O O O O O O Hf Hf O O Hf O Hf O O Hf O Hf O Hf O O Hf O Hf O Hf Hf O Hf O O Pr Pr Ba Pr O Pr Ba O O O O O O O O Pr Pr O O", "tags": "1110001101110111100011001101110100101100111100011110000000010000010000011221121111111212211212212211222212111121112221121222222221121121221211221111111111111111111", "positions_angstrom": [[8.513, 4.792, 12.158], [2.224, 3.868, 15.319], [6.076, 2.544, 9.475], [8.991, 2.382, 6.116], [5.299, 9.043, 7.015], [9.316, 6.219, 5.03], [3.161, 3.063, 14.061], [7.446, 0.458, 11.447], [4.609, 7.704, 7.598], [1.656, 4.135, 11.14], [5.105, 2.013, 10.695], [1.736, 0.044, 10.169], [9.418, 9.768, 7.377], [7.739, 0.854, 12.978], [6.891, 5.671, 9.394], [3.034, 4.584, 11.899], [4.309, 5.183, 9.296], [3.86, 3.095, 7.903], [1.38, 1.75, 6.475], [6.755, 5.609, 5.022], [1.1, 2.722, 11.643], [4.879, 7.678, 9.182], [10.026, 8.776, 5.029], [5.055, 3.831, 5.764], [2.243, 2.784, 16.574], [8.145, 1.264, 10.16], [8.08, 2.36, 7.47], [5.423, 6.224, 9.811], [9.566, 5.587, 11.271], [9.191, 7.168, 11.578], [10.437, 7.407, 7.228], [5.792, 0.563, 11.154], [5.292, 5.45, 5.696], [2.692, 6.386, 6.047], [2.681, 0.949, 9.195], [8.342, 5.941, 8.656], [5.349, 6.578, 11.353], [9.47, 5.404, 9.637], [0.071, 2.704, 6.388], [8.96, 0.892, 5.411], [1.964, 4.164, 9.519], [1.063, 9.111, 10.625], [0.617, 5.317, 11.547], [9.091, 8.684, 12.114], [9.948, 10.167, 5.879], [8.339, 5.241, 7.215], [8.464, 3.611, 5.197], [7.319, 1.672, 8.787], [7.89, 9.391, 11.247], [0.023, 9.494, 11.901], [0.764, 4.026, 14.749], [4.161, 2.634, 6.381], [5.199, 0.071, 7.53], [8.218, 5.172, 5.596], [0.951, 0.298, 5.877], [2.693, 2.35, 5.709], [10.4, 7.28, 5.597], [2.547, 5.174, 7.14], [3.906, 0.121, 8.508], [10.496, 8.642, 9.514], [8.208, 7.57, 8.496], [5.4, 6.366, 7.063], [3.919, 6.022, 5.013], [6.625, 0.3, 8.238], [1.715, 1.569, 8.038], [3.544, 1.836, 10.274], [4.995, 1.237, 6.404], [9.597, 8.398, 8.227], [3.162, 4.442, 8.468], [3.12, 7.67, 6.941], [1.366, 6.71, 5.195], [4.061, 3.889, 12.904], [5.304, 4.003, 17.897], [1.902, 9.722, 23.983], [1.902, 6.224, 23.987], [0.329, 4.6, 18.046], [4.506, 4.318, 19.686], [1.9, 2.721, 23.984], [5.354, 4.714, 15.777], [0.263, 6.334, 20.331], [4.592, 0.944, 19.857], [0.284, 7.974, 18.227], [2.617, 4.733, 19.205], [5.219, 6.194, 20.209], [3.127, 10.361, 13.317], [4.307, 4.474, 21.974], [5.592, 8.516, 18.115], [9.556, 4.479, 21.973], [3.052, 7.972, 23.559], [5.637, 9.728, 20.415], [0.318, 9.686, 20.329], [9.56, 7.971, 21.974], [2.628, 9.685, 16.685], [3.049, 0.972, 23.556], [6.827, 0.974, 22.17], [1.347, 6.196, 18.717], [0.466, 9.722, 22.454], [5.717, 6.223, 22.458], [4.532, 8.109, 19.735], [6.945, 2.591, 17.524], [9.553, 0.978, 21.971], [1.582, 4.474, 22.169], [9.593, 9.726, 23.922], [9.591, 2.726, 23.923], [7.911, 1.051, 16.548], [9.594, 6.223, 23.929], [8.438, 9.78, 19.208], [9.988, 0.598, 14.571], [1.7, 9.565, 18.347], [9.449, 8.108, 19.82], [6.831, 4.475, 22.168], [2.201, 8.135, 11.08], [0.25, 2.715, 20.232], [3.249, 5.067, 15.784], [4.303, 0.973, 21.973], [7.154, 6.223, 23.987], [4.344, 9.724, 23.931], [3.221, 2.324, 19.355], [8.279, 10.254, 14.888], [8.298, 0.974, 23.555], [3.228, 9.918, 19.586], [4.344, 6.221, 23.927], [8.303, 7.973, 23.558], [1.586, 7.973, 22.168], [3.049, 4.471, 23.558], [7.15, 2.725, 23.985], [6.834, 7.972, 22.169], [5.713, 2.725, 22.457], [7.152, 9.722, 23.984], [9.685, 0.935, 19.793], [5.695, 0.972, 18.149], [5.714, 9.722, 22.458], [8.301, 6.693, 19.094], [5.791, 6.476, 16.533], [0.464, 2.724, 22.454], [0.695, 0.94, 18.357], [8.301, 4.474, 23.557], [1.578, 0.973, 22.167], [1.538, 2.908, 18.479], [0.466, 6.224, 22.458], [5.603, 2.736, 20.374], [6.983, 9.877, 17.598], [4.308, 7.979, 21.976], [4.34, 2.723, 23.926], [1.268, 1.026, 13.124], [4.38, 8.118, 15.883], [4.171, 1.051, 15.538], [6.852, 6.441, 13.059], [5.031, 4.863, 13.717], [8.911, 4.425, 19.655], [8.88, 3.255, 14.241], [8.388, 8.892, 16.447], [2.879, 7.55, 18.651], [6.099, 2.855, 15.69], [8.558, 8.581, 13.633], [7.348, 5.261, 14.938], [8.033, 4.255, 17.485], [5.105, 7.931, 13.741], [6.068, 9.803, 15.737], [4.229, 8.859, 11.909], [8.128, 6.51, 16.714], [5.054, 2.904, 12.04], [8.239, 2.15, 19.185]]}, "structure_after_r2SCAN": {"cell_angstrom": [10.5, 10.5, 29.0], "elements": "O Si O Si O O O Si Si Si Si O O O O O O O Si O O O O O O O O Si Si O O O Si Si Si Si O O O O O Si O Si Si O O Si O O O Si Si Si O O Si O O O O O O O O O O Si Si O O Si O O O O Hf O Hf O Hf O O O O O O O Hf O O O O Hf O Hf Hf Hf Hf Hf O O O O O O O O Hf Hf O O O O O O O O Hf Hf O O Hf O Hf O O Hf O Hf O Hf O O Hf O Hf O Hf Hf O Hf O O Pr Pr Ba Pr O Pr Ba O O O O O O O O Pr Pr O O", "tags": "1110001101110111100011001101110100101100111100011110000000010000010000011221121111111212211212212211222212111121112221121222222221121121221211221111111111111111111", "positions_angstrom": [[8.755, 4.823, 12.117], [2.714, 3.906, 15.329], [6.087, 2.549, 9.399], [8.991, 2.382, 6.116], [5.299, 9.043, 7.015], [9.316, 6.219, 5.03], [3.51, 3.178, 13.973], [7.573, 0.512, 11.412], [4.609, 7.704, 7.598], [1.792, 4.294, 11.185], [5.18, 2.028, 10.657], [1.74, 0.142, 10.173], [9.418, 9.768, 7.377], [7.897, 0.867, 12.932], [6.915, 5.634, 9.392], [3.213, 4.722, 11.874], [4.332, 5.192, 9.262], [3.86, 3.095, 7.903], [1.38, 1.75, 6.475], [6.755, 5.609, 5.022], [1.151, 2.963, 11.773], [4.929, 7.672, 9.176], [10.026, 8.776, 5.029], [5.055, 3.831, 5.764], [3.017, 2.739, 16.462], [8.212, 1.333, 10.112], [8.08, 2.36, 7.47], [5.454, 6.207, 9.808], [9.722, 5.652, 11.178], [9.229, 7.216, 11.42], [10.437, 7.407, 7.228], [5.903, 0.593, 11.128], [5.292, 5.45, 5.696], [2.692, 6.386, 6.047], [2.718, 0.998, 9.188], [8.342, 5.941, 8.656], [5.446, 6.561, 11.345], [9.543, 5.418, 9.562], [0.071, 2.704, 6.388], [8.96, 0.892, 5.411], [2.012, 4.161, 9.553], [1.198, 9.116, 10.522], [0.8, 5.559, 11.456], [9.237, 8.723, 11.999], [9.948, 10.167, 5.879], [8.339, 5.241, 7.215], [8.464, 3.611, 5.197], [7.336, 1.675, 8.764], [8.044, 9.461, 11.146], [0.202, 9.452, 11.824], [1.224, 4.134, 14.904], [4.161, 2.634, 6.381], [5.199, 0.071, 7.53], [8.218, 5.172, 5.596], [0.951, 0.298, 5.877], [2.693, 2.35, 5.709], [10.4, 7.28, 5.597], [2.547, 5.174, 7.14], [3.906, 0.121, 8.508], [10.594, 8.648, 9.444], [8.208, 7.57, 8.496], [5.4, 6.366, 7.063], [3.919, 6.022, 5.013], [6.625, 0.3, 8.238], [1.715, 1.569, 8.038], [3.6, 1.851, 10.283], [4.995, 1.237, 6.404], [9.597, 8.398, 8.227], [3.162, 4.442, 8.468], [3.12, 7.67, 6.941], [1.366, 6.71, 5.195], [4.316, 4.043, 12.823], [6.078, 4.012, 17.754], [2.978, 9.82, 23.787], [2.979, 6.322, 23.791], [1.299, 4.628, 17.916], [5.439, 4.412, 19.578], [2.976, 2.819, 23.788], [5.832, 4.76, 15.702], [1.374, 6.455, 20.084], [5.54, 1.054, 19.707], [1.294, 8.086, 18.016], [3.577, 4.865, 19.063], [6.233, 6.289, 20.019], [3.532, 10.464, 13.081], [5.383, 4.572, 21.778], [6.741, 8.485, 17.972], [10.632, 4.578, 21.777], [4.129, 8.07, 23.363], [6.679, 9.832, 20.192], [1.358, 9.774, 20.149], [10.636, 8.07, 21.778], [3.527, 9.904, 16.544], [4.125, 1.07, 23.36], [7.904, 1.072, 21.974], [2.366, 6.279, 18.379], [1.543, 9.82, 22.258], [6.794, 6.322, 22.262], [5.548, 8.194, 19.551], [7.743, 2.737, 17.381], [10.629, 1.076, 21.775], [2.658, 4.572, 21.973], [10.669, 9.824, 23.726], [10.667, 2.824, 23.728], [8.701, 1.16, 16.431], [10.671, 6.322, 23.733], [9.468, 9.857, 19.074], [10.374, 0.738, 14.25], [2.667, 9.67, 18.236], [10.525, 8.154, 19.639], [7.908, 4.573, 21.972], [2.419, 8.218, 10.888], [1.239, 2.805, 20.083], [3.699, 5.129, 15.815], [5.379, 1.071, 21.778], [8.23, 6.321, 23.791], [5.42, 9.823, 23.735], [4.173, 2.47, 19.357], [8.731, 10.303, 14.765], [9.375, 1.072, 23.359], [4.242, 9.992, 19.438], [5.42, 6.319, 23.731], [9.379, 8.071, 23.362], [2.663, 8.071, 21.972], [4.125, 4.569, 23.362], [8.227, 2.824, 23.789], [7.91, 8.07, 21.974], [6.79, 2.823, 22.261], [8.229, 9.82, 23.788], [10.66, 1.031, 19.624], [6.576, 1.078, 18.01], [6.791, 9.82, 22.262], [9.272, 6.77, 19.081], [6.01, 6.429, 16.696], [1.54, 2.822, 22.258], [1.673, 1.029, 18.242], [9.377, 4.572, 23.361], [2.654, 1.071, 21.971], [2.515, 2.99, 18.396], [1.542, 6.323, 22.262], [6.64, 2.843, 20.177], [7.968, 10.074, 17.62], [5.385, 8.077, 21.78], [5.417, 2.821, 23.73], [1.564, 0.991, 12.812], [5.139, 8.362, 15.888], [4.924, 1.154, 15.025], [7.136, 6.497, 12.954], [5.374, 4.936, 13.628], [9.982, 4.499, 19.42], [9.403, 3.449, 14.262], [9.095, 8.965, 16.331], [3.894, 7.694, 18.409], [6.829, 2.978, 15.559], [8.78, 8.605, 13.526], [7.65, 5.544, 14.939], [8.797, 4.431, 17.372], [5.529, 8.095, 13.658], [6.811, 9.99, 15.666], [4.473, 8.863, 11.805], [8.289, 6.721, 16.904], [5.216, 2.999, 11.931], [9.233, 2.229, 18.956]]}, "notes_on_the_results": {"known_limit": "Where our DFT code holds a lanthanide's 4f shell in the core, it uses pslibrary's PAW files with an added f projector. That projector was set by agreement with VASP, so a repeat in VASP isn't wholly independent. "}, "run_times": ["melt and quench of 2 cells with the learned potential PET-MAD, 64 runs (163 atoms): 4,009 to 5,451 s each on 4 vCPUs (AMD EPYC).", "r²SCAN relaxation in our DFT code, 128 runs (163 atoms): 138 to 1,197 s each on 16 vCPUs (AMD EPYC, Intel Xeon).", "HSE06 single point in our DFT code, 4 runs (163 atoms): 580 to 788 s each on 16 vCPUs (AMD EPYC)."]}